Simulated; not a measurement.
{"formula": "Ta4CP2", "space_group": "P-62m", "property": "relaxed structure and formation energy", "method": {"name": "r²SCAN", "program": "dft", "known_error": "On compounds other than oxides and halides in our tests, it missed measured formation enthalpies by 0.06 eV per atom and volumes by 1.6% on average. Its competing phases and elements may have used any of our builds. Put on one zero, their energies agreed within 0.13 meV per atom in nine of ten, but about one magnetic run in fifty ended in another state."}, "notes": ["A learned potential took the relaxation's first steps, and DFT finished it. No distortion of lower symmetry was looked for, except any that an order of spins or orbitals brings, so the crystal may be unstable against one.", "The values with spin–orbit coupling rest on a further run, with no atom moved. All the others leave it out.", "The hull is built from a list of measured and predicted phases of these elements, in the same method. Most of those were relaxed by a learned potential and then loosely by DFT, which in a few left the potential's cell as it was.", "In our tests the cohesive energies of 22 transition metals missed by 0.4 eV per atom on average, and a compound carries its elements' errors in proportion.", "The states at the Fermi level are averaged over about 0.1 eV.", "A label such as Ta1 counts that element's sites, in the structure's order.", "The formation energy is relative to bcc Ta, graphite and black P (measured enthalpies usually start from red P or else from white P, which lies higher).", "Our list of phases has no other structure of this formula, so none was compared."], "structure": {"cell": {"a": 10.21, "c": 3.328}, "sites": [["Ta", "3f", 0.1848, 0, 0], ["Ta", "3f", 0.4683, 0, 0], ["Ta", "6k", 0.2085, 0.755, 0.5], ["C", "3g", 0.3286, 0, 0.5], ["P", "1b", 0, 0, 0.5], ["P", "2c", "1/3", "2/3", 0], ["P", "3f", 0.7191, 0, 0]], "relaxed_in": "r²SCAN", "before_relaxation": {"source": "a guess, made by putting other elements into another crystal's structure, and relaxing or resizing it with learned potentials", "space_group": "P-62m", "cell": {"a": 10.258, "c": 3.294}, "sites": [["Ta", "3f", 0.185, 0, 0], ["Ta", "3f", 0.4702, 0, 0], ["Ta", "6k", 0.2079, 0.7549, 0.5], ["C", "3g", 0.3274, 0, 0.5], ["P", "1b", 0, 0, 0.5], ["P", "2c", "1/3", "2/3", 0], ["P", "3f", 0.7199, 0, 0]]}}, "values": {"formation_energy_eV_per_atom": -0.815, "energy_above_hull_meV_per_atom": 72, "cohesive_energy_eV_per_atom": 7.42, "band_gap_eV": 0.0, "states_at_fermi_level_per_eV_per_atom": 0.48, "unenhanced_sommerfeld_coefficient_mJ_per_K2_per_mol_of_atoms": 1.13, "density_g_per_cm3": 13.23, "volume_Å3_per_atom": 14.31, "magnetic_order": "none", "formation_energy_with_spin_orbit_eV_per_atom": -0.815, "band_gap_with_spin_orbit_eV": 0.0, "states_at_fermi_level_with_spin_orbit_per_eV_per_atom": 0.47, "dimensions_of_bonding": 3, "is_polar": false, "nearest_neighbours_Å": {"Ta–C": 2.17, "Ta–P": 2.52}, "neighbours": {"Ta1": "2 C at 2.22 Å (97° apart), 4 P (2 at 2.52 and 2 at 2.53 Å) and 9 Ta at 2.89 to 3.33 Å [TaC₂P₄ octahedron, angles 82 to 97°]", "Ta2": "2 C at 2.19 Å (99° apart), 3 P (1 at 2.56 and 2 at 2.97 Å) and 11 Ta at 2.89 to 3.33 Å", "Ta3": "1 C at 2.17 Å, 4 P (2 at 2.52 and 2 at 2.58 Å) and 11 Ta at 3.07 to 3.69 Å", "C": "6 Ta (2 at 2.17, 2 at 2.19 and 2 at 2.22 Å)", "P1": "6 Ta at 2.52 Å", "P2": "9 Ta (6 at 2.52 and 3 at 2.97 Å)", "P3": "7 Ta (2 at 2.53, 1 at 2.56 and 4 at 2.58 Å)"}, "lowest_mixture_of_other_formulas": [{"formula": "TaP", "space_group": "I4_1md", "share_of_atoms": 0.571, "formation_energy_eV_per_atom": -1.028, "structure_is_from": "the Materials Project"}, {"formula": "Ta2C", "space_group": "P-3m1", "share_of_atoms": 0.429, "formation_energy_eV_per_atom": -0.698, "structure_is_from": "the Materials Project"}], "energy_above_that_mixture_meV_per_atom": 72}, "notes_on_the_results": {"notes": ["Through its 2 C and 4 P, Ta1 shares faces with 2 Ta, edges with 7 Ta, and corners with 12 Ta (Ta–C/P–Ta 132 to 179°). Through its 2 C and 3 P, Ta2 shares edges with 9 Ta, and corners with 14 Ta (Ta–C/P–Ta 99 to 179°). Through its 1 C and 4 P, Ta3 shares edges with 11 Ta, and corners with 11 Ta (Ta–C/P–Ta 132 to 179°).", "The relaxed crystal is itself among the listed phases, one built by analogy with a form of V₄CP₂.", "No lower state came from starting with parallel spins."]}, "run_times": {"relaxation_and_ground_state": ["The learned potential PET-MAD, first guess at the structure, which DFT may not use (21 atoms): 19 s on 4 vCPUs (AMD EPYC).", "r²SCAN single point, 2 runs (21 atoms): 33 s (176 k-points, light settings) and 44 s (63 k-points, spin-polarised) on 4 vCPUs (Intel Xeon).", "r²SCAN single point, 3 runs (21 atoms): from 14 s (375 k-points) to 22 s (176 k-points, spin-polarised, light settings) on 16 vCPUs (Intel Xeon), summing to 54 s.", "r²SCAN relaxation (21 atoms, 176 k-points, 5 steps): 24 s on 16 vCPUs (Intel Xeon).", "r²SCAN single point with band energies (21 atoms, 192 k-points, bands at 108 k-points): 40 s on 16 vCPUs (Intel Xeon).", "r²SCAN single point with density of states (21 atoms, 81 k-points, 648-point k-mesh for the density of states): 31 s on 16 vCPUs (Intel Xeon).", "r²SCAN+SOC single point with density of states (21 atoms, 81 k-points, 648-point k-mesh for the density of states): 72 s on 16 vCPUs (Intel Xeon).", "Together these used 65 vCPU-minutes."]}}